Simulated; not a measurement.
{"formula": "YScMgCo", "space_group": "P4mm", "property": "orbital make-up of the electronic states", "method": {"name": "r²SCAN, with Löwdin's projections of the states", "program": "our DFT code", "known_error": "In our tests on 61 crystals, our DFT code and VASP agreed within 0.05 eV on a centre and 1 point on a share nine times in ten, but another choice of orbitals often changes a share by 10 to 60% of itself, and typically moves a centre by 0.1 eV, or by 0.3 for an early metal's d and 0.7 for a metal's p."}, "notes": ["Our DFT code projects the states on free atoms' orbitals, made orthogonal by Löwdin's method, and our own script averages over energy, so counts and shares are approximate.", "A shell's centre is the mean energy of the middle 80% of its filled states, over all its element's atoms, and its marks are the means around their 10% and 90% points. Its count includes its share of the bonds, so a formally empty shell has one too.", "Energies are from the Fermi level, and states are counted down to −12 eV, or −17 for Y 4d and Sc 3d. A shell may have gaps between its marks, so its centre is a mean and needn't be a level. Weight in a distant band can pull a mark far out, and the centre too.", "Densities of states are of both spins, and are converged to about 5%, except beside narrow peaks and in dips. Those at the Fermi level are averaged over about 0.1 eV, so beside a steep edge they take in its tail.", "The rest of the states lies in shells that aren't named, such as most elements' outer s, or in no orbital, as between the atoms. Most metals' empty p shells aren't projected on, so their neighbours' counts and shares take in part of that weight.", "The d shells of Y and Sc are wide enough to take in part of the neighbours' states, so their weight in the filled states and at the Fermi level can be too high.", "The remaining notes are on the crystal's structure and ground state.", "r²SCAN puts the magnetic metals Cr, Fe and Co too low in energy beside many of their compounds, so one that has been made can seem unstable, most of all where that element is among its competing phases.", "r²SCAN can give a metal moments that are too large, or that the real one lacks, and can choose the wrong order."], "values": {"filled_shells": {"Y 4d": {"electrons_per_atom": 2.4, "centre_eV": -1.63, "lower_mark_eV": -3.3, "upper_mark_eV": -0.4}, "Sc 3d": {"electrons_per_atom": 2.0, "centre_eV": -1.5, "lower_mark_eV": -3.2, "upper_mark_eV": -0.4}, "Co 3d": {"electrons_per_atom": 7.8, "centre_eV": -2.1, "lower_mark_eV": -3.2, "upper_mark_eV": -1.1}}, "states_at_the_fermi_level_per_eV_per_atom": 0.31, "mean_states_per_eV_per_atom_in_ranges_from_the_fermi_level": {"−1.5 to 0 eV": 0.96, "−0.3 to 0 eV": 0.44, "0 to 0.3 eV": 0.4, "0 to 1.5 eV": 0.88}, "shares_at_the_fermi_level_percent": {"Sc 3d": 29, "Y 4d": 28, "Co 3d": 6, "the rest": 37}, "states_at_the_fermi_level_per_eV_per_atom_of_its_element": {"Y 4d": 0.34, "Sc 3d": 0.36, "Co 3d": 0.076}}, "structure": {"cell": {"a": 3.327, "c": 7.869}, "sites": [["Y", "1a", 0, 0, 0], ["Sc", "1a", 0, 0, 0.3982], ["Mg", "1b", 0.5, 0.5, 0.6806], ["Co", "1b", 0.5, 0.5, 0.2225]], "relaxed_in": "r²SCAN", "starting_structure": "a calculated one from the Alexandria database"}, "ground_state": {"method": "r²SCAN", "program": "our DFT code", "energy_above_hull_meV_per_atom": 31, "magnetic_order": "ferromagnetic"}, "notes_on_the_results": {"notes": ["Within 1.5 eV of the Fermi level the density of states, per eV and atom and averaged over about 0.1 eV, is highest (1.72) at the upper end of that range. Within 1.5 eV of the Fermi level it is lowest (0.31) at the Fermi level."]}, "run_times": {"this_property": ["Our DFT code, r²SCAN single point with density of states (4 atoms, 605 k-points, 3,600-point k-mesh for the density of states, spin-polarised): 23 s on 16 vCPUs (AMD EPYC)."]}}